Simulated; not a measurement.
{"formula": "Tl2AgCeCl6", "space_group": "P2_1/c", "property": "orbital make-up of the electronic states", "method": {"name": "r²SCAN+U (U = 1 eV on Ce), with Löwdin's projections of the states", "program": "dft", "known_error": "We haven't tested it with a U on an f shell, and without a U another choice of orbitals often changes a share by 10 to 60% of itself, and typically moves a centre by 0.1 eV, or by 0.3 for an early metal's d and 0.7 for a metal's p."}, "notes": ["The DFT code projects the states on free atoms' orbitals, made orthogonal by Löwdin's method, and our own script averages over energy, so counts and shares are approximate.", "A shell's centre is the mean energy of the middle 80% of its filled states, over all its element's atoms, and its marks are the means around their 10% and 90% points. Its count includes its share of the bonds, so a formally empty shell has one too.", "Energies are from the valence-band top, and states are counted down to −12 eV, or −17 for Tl 6s, Tl 6p, Ce 5d and Cl 3p. A shell may have gaps between its marks, so its centre is a mean and needn't be a level. Weight in a distant band can pull a mark far out, and the centre too.", "The U lowers the filled states of the shell that it acts on and raises the empty ones, so these figures depend on its size.", "The shares of the highest filled and the lowest empty state are means over any states that are degenerate with them. Those within 0.3 eV can differ, since a flatter band nearby can outweigh that state.", "The rest of the states lies in shells that aren't named, such as most elements' outer s, or in no orbital, as between the atoms. Most metals' empty p shells aren't projected on, so their neighbours' counts and shares take in part of that weight.", "The d shell of Ce is wide enough to take in part of the neighbours' states, so its weight in the filled states can be too high.", "These states are calculated without spin–orbit coupling, which would split Ce 4f and Tl 6p.", "The remaining notes are on the crystal's structure and ground state.", "In our tests on UO₂, CeO₂ and CeF₃, the gap in r²SCAN+U was about 1 to 3 eV too narrow (against the measured gaps in Chen and Kaltsoyannis, J. Phys. Chem. C 126, 11426, 2022; Lukens et al., Chemical Science, 2023; and Itoh et al., Journal of Luminescence, 2009).", "r²SCAN+U can choose the wrong magnetic order, or give one to a crystal that really has none."], "caution": "The crystal's structure or ground state is in some doubt; see the notes after the results.", "values": {"filled_shells": {"Tl 6s": {"electrons_per_atom": 2.0, "centre_eV": -4.25, "lower_mark_eV": -5.5, "upper_mark_eV": -1.7}, "Tl 6p": {"electrons_per_atom": 0.7, "centre_eV": null, "lower_mark_eV": null, "upper_mark_eV": -2.5}, "Ag 4d": {"electrons_per_atom": 9.9, "centre_eV": -2.31, "lower_mark_eV": -4.0, "upper_mark_eV": -1.1}, "Ce 5d": {"electrons_per_atom": 1.6, "centre_eV": null, "lower_mark_eV": null, "upper_mark_eV": -2.1}, "Ce 4f": {"electrons_per_atom": 1.2, "centre_eV": -0.16, "lower_mark_eV": -2.4, "upper_mark_eV": 0.0}, "Cl 3p": {"electrons_per_atom": 5.4, "centre_eV": -3.12, "lower_mark_eV": -4.4, "upper_mark_eV": -1.9}}, "shares_within_0.3_eV_of_the_valence_band_top_percent": {"Ce 4f": 100}, "shares_within_0.3_eV_of_the_conduction_band_bottom_percent": {"Ce 4f": 95, "Cl 3p": 3, "the rest": 1}, "shares_of_the_highest_filled_state_percent": {"Ce 4f": 100}, "shares_of_the_lowest_empty_state_percent": {"Ce 4f": 95, "Cl 3p": 1, "the rest": 3}, "other_spins_edge_below_the_valence_band_top_eV": 0.94, "other_spins_edge_above_the_conduction_band_bottom_eV": 0.82, "top_and_bottom_have_opposite_spins": false}, "structure": {"cell": {"a": 7.292, "b": 7.739, "c": 12.68, "beta": 123.79}, "sites": [["Tl", "4e", 0.2211, 0.075, 0.7471], ["Ag", "2a", 0, 0, 0], ["Ce", "2d", 0.5, 0, 0.5], ["Cl", "4e", 0.1429, 0.1936, 0.4528], ["Cl", "4e", 0.2612, 0.6991, 0.4519], ["Cl", "4e", 0.3474, 0.0222, 0.2465]], "relaxed_in": "r²SCAN+U (U = 1 eV on Ce)", "starting_structure": "a calculated one from the Alexandria database"}, "ground_state": {"method": "r²SCAN+U", "program": "dft", "energy_above_hull_meV_per_atom": 34, "magnetic_order": "ferromagnetic", "kind_of_order_is_decided_in_this_method": false}, "notes_on_the_results": {"notes": ["Part of Tl 6p lies far down, among the s bands, which pull its lower mark down to −15.2 eV, and can pull its centre too, which comes out at −5.13 eV, so neither is given as a value.", "Part of Ce 5d lies far down, among the s bands, which pull its lower mark down to −15.3 eV, and can pull its centre too, which comes out at −5.25 eV, so neither is given as a value.", "The remaining notes are on the crystal's structure and ground state.", "The magnetic order is undecided, since the lowest states are too close to rank with confidence. The spins lie 7.3 Å or more apart and hardly couple, so they would be paramagnetic at all but the lowest temperatures.", "The electrons with a U may settle in several states, and this is the lowest that a search found in this cell."]}, "run_times": {"this_property": ["r²SCAN+U single point with density of states (20 atoms, 48 k-points, 336-point k-mesh for the density of states, spin-polarised): 4.6 min on 16 vCPUs (Intel Xeon)."]}}